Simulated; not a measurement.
{"formula": "LiNb3O8", "space_group": "P2_1/c", "property": "relaxed structure and ground state", "method": {"name": "r²SCAN+D3", "program": "dft", "in_general": "The crystal is relaxed with density functional theory in a plane-wave PAW code, using r²SCAN+D3, with spin. That is r²SCAN, a meta-GGA functional, with the D3(BJ) correction for dispersion forces. DFT starts from a learned potential's guess (PET-MAD or PET-OMat) where that lies near the starting structure, and from the starting structure too where the guess goes far. A few collinear magnetic orders are tried wherever a moment survives, and the relaxation keeps the starting symmetry unless such an order lowers it. All this is at 0 K, for perfectly ordered crystals, without zero-point energy, spin–orbit coupling or a Hubbard U. D3 adds an attraction between pairs of atoms, whose strength goes by their elements and their numbers of neighbours. It is used with Becke–Johnson damping and without its three-body term. D4 has one, but its pair terms differ too, since they depend on charges and have other fitted numbers. In the binding between layers, chains or molecules, that difference outweighed the triples in about half of 38 crystals that we compared. For some elements the pairs' strength can change abruptly with the number of neighbours, which put steps of up to 75 meV per atom in the energies of their measured crystals as we scaled the cells. Such steps turned up with Cr, Mn, Fe, Co, Ni, Ge, Mo, Tc, Ru, Pd, In, Sn, W, Re, Tl and Pb, though seldom with some of them."}, "values": {"volume_Å3_per_atom": 11.32, "density_g_per_cm3": 5.06, "formation_energy_eV_per_atom": -2.874, "band_gap_eV": 3.62, "least_direct_gap_eV": 3.67, "magnetic_order": "none"}, "structure": {"cell": {"a": 7.453, "b": 5.006, "c": 15.26, "beta": 107.39}, "sites": [["Li", "4e", 0.2415, 0.2431, 0.0802], ["Nb", "4e", 0.0196, 0.7435, 0.1647], ["Nb", "4e", 0.2511, 0.7469, 0.4262], ["Nb", "4e", 0.4904, 0.2346, 0.3313], ["O", "4e", 0.0023, 0.0652, 0.0983], ["O", "4e", 0.0863, 0.5822, 0.7842], ["O", "4e", 0.1479, 0.0694, 0.452], ["O", "4e", 0.2373, 0.5954, 0.1552], ["O", "4e", 0.2769, 0.0797, 0.8449], ["O", "4e", 0.353, 0.6007, 0.5399], ["O", "4e", 0.4125, 0.0686, 0.217], ["O", "4e", 0.4623, 0.5775, 0.9]], "relaxed_in": "r²SCAN+D3", "starting_structure": "a measured one from the Crystallography Open Database", "before_relaxation": {"space_group": "P2_1/c", "cell": {"a": 7.457, "b": 5.033, "c": 15.262, "beta": 107.34}, "sites": [["Li", "4e", 0.2403, 0.2327, 0.0799], ["Nb", "4e", 0.0167, 0.7424, 0.1646], ["Nb", "4e", 0.2508, 0.7451, 0.4249], ["Nb", "4e", 0.4917, 0.2304, 0.3315], ["O", "4e", 0.0005, 0.0598, 0.0989], ["O", "4e", 0.0852, 0.5886, 0.7843], ["O", "4e", 0.1472, 0.0613, 0.4515], ["O", "4e", 0.2354, 0.6, 0.1558], ["O", "4e", 0.2775, 0.0855, 0.8449], ["O", "4e", 0.3551, 0.6077, 0.5389], ["O", "4e", 0.4154, 0.0674, 0.2183], ["O", "4e", 0.4625, 0.5796, 0.8994]]}}, "measured": ["Measured at an unlisted temperature: a = 7.457 Å, b = 5.033 Å, c = 15.262 Å and β = 107.34° (Acta Chemica Scandinavica, 1971; COD 9015591). The relaxed volume is 0.6% smaller. In the measured cell, the relaxed fractional coordinates put every atom within 0.06 Å of its measured place."], "notes_on_the_results": {"notes": ["Relaxed LiNb₃O₈: space group P2_1/c, 48 atoms in the primitive cell, 11.32 Å³ per atom, 5.06 g/cm³", "Neighbours: Li has 6 O at 2.08 to 2.32 Å [LiO₆ octahedron, uneven bonds, angles 77 to 105°]. Nb1 has 6 O (5 at 1.83 to 2.06 and 1 at 2.34 Å) [NbO₆ octahedron, uneven bonds, angles 74 to 106°]. Nb2 and Nb3 have 6 O at 1.83 to 2.31 Å [NbO₆ octahedron, uneven bonds, angles 75 to 106°]. O1, O3, O7 and O8 have 2 Nb at 1.86 to 2.04 Å and 1 Li at 2.08 to 2.32 Å. O2 has 3 Nb (1 at 1.95, 1 at 2.06 and 1 at 2.31 Å, the nearest two 134° apart). O4 and O6 have 2 Nb (1 at 1.83 and 1 at 2.10 to 2.13 Å) and 1 Li at 2.08 to 2.11 Å. O5 has 3 Nb (1 at 1.91, 1 at 2.10 and 1 at 2.34 Å). The shortest Li–Nb distance is 3.20 Å and Nb–Nb 3.24 Å.", "Formation energy: −2.874 eV per atom, from bcc Li (space group Im-3m), bcc Nb (space group Im-3m) and O₂ molecules.", "Magnetism: no moments survive from a start with parallel spins.", "Band gap (r²SCAN+D3): 3.62 eV, indirect, from the zone-boundary point k = (0.5, 0, 0) to a point near k = (0, 0.28, 0). The least direct gap is 3.67 eV, at Γ. Here k is in the reciprocal axes of the conventional cell."]}, "run_times": {"this_calculation": ["The learned potential PET-MAD, first guess at the structure, which DFT may not use (48 atoms): 13 s on 4 vCPUs (Intel Xeon).", "r²SCAN+D3 single point, 2 runs (48 atoms): 10 s (18 k-points, spin-polarised) and 48 s (80 k-points) on 16 vCPUs.", "r²SCAN+D3 relaxation (48 atoms, 18 k-points, 7 steps): 19 s on 16 vCPUs (AMD EPYC).", "r²SCAN+D3 single point with band energies, 3 runs (48 atoms, 18 k-points): from 8 s (bands at 15 k-points) to 48 s (bands at 56 k-points) on 16 vCPUs, summing to 98 s.", "s-dftd3, D3 dispersion energies at several volumes (48 atoms): 1 s on 4 vCPUs (AMD EPYC).", "Together these used 48 vCPU-minutes."]}}